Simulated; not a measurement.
{"formula": "Sr2ZnGe2OS6", "space_group": "P-42_1m", "property": "vacancy", "of": {"defect": "Ge vacancy", "charge": 0}, "method": {"name": "r²SCAN supercell, relaxed in a fixed cell", "program": "dft", "known_error": "In 25 pure metals the vacancy's energy was 0.3 eV from the measured one on average and up to 1.1 eV off, and five vacancies other than O's in compounds with a gap were 0.2 to 1.1 eV too low; no alloy or metallic compound was checked, and of magnetic compounds only two oxides, whose O vacancies were 0.3 and 0.9 eV too high."}, "notes": ["It is in a supercell of 72 atoms that repeats every 11.3 Å.", "In the compound the chemical potential of Ge is at most its element's, and wherever it is lower, the vacancy costs less by as much.", "Only the neutral defect was calculated, though in a crystal with a gap a charged one may cost less.", "The remaining notes are on the crystal's structure and ground state.", "The gap in r²SCAN is typically 20 to 30% too narrow, by our tests."], "caution": "Some of these results are doubtful; see the notes after them.", "values": {"formation_energy_with_its_atom_put_in_its_element_eV": 3.09, "element_as": "Ge (space group Fd-3m)", "change_of_net_moment_muB": 0.0}, "structure": {"cell": {"a": 9.443, "c": 6.205}, "sites": [["Sr", "4e", 0.1584, 0.6584, 0.4998], ["Zn", "2a", 0, 0, 0], ["Ge", "4e", 0.3735, 0.8735, 0.0768], ["O", "2c", 0, 0.5, 0.8047], ["S", "4e", 0.3658, 0.8658, 0.7306], ["S", "8f", 0.0625, 0.1759, 0.7568]], "relaxed_in": "r²SCAN", "starting_structure": "a measured one from the Crystallography Open Database"}, "ground_state": {"method": "r²SCAN", "program": "dft", "energy_above_hull_meV_per_atom": 0, "magnetic_order": "none"}, "notes_on_the_results": {"notes": ["With no atom moved, it would take 8.51 eV in a run without spin, and perhaps far less with spin.", "Relaxing moves the nearest atoms: 1 O by 0.34 Å outwards; 1 S by 1.09 Å inwards. That counts only the distance from the site, and the whole move is up to 1.92 Å. The distances that shorten by 0.4 Å or more, to under 3.6 Å, are 2 O–Sr from 2.84 to 2.44 Å, 2 S–S from 3.71 to 2.09 Å, 1 S–Sr from 5.52 to 3.58 Å and 2 S–Zn from 4.04 to 3.42 Å.", "The crystal's gap in r²SCAN is 2.87 eV, and the vacancy leaves 2.0 electrons in it, about 0.9 eV above the valence band.", "A learned potential (PET-OMat) gave DFT its first guess. It also pushed the atoms around this vacancy to look for other minima, and the lowest that it reached in that way led DFT to a higher form. From the undistorted crystal, DFT reached the same energy. Nine further starting structures for DFT had a new bond or two between the vacancy's anions, or one anion moved into the empty site. Those gave no clearly lower form. Also relaxed: the same site from a pushed guess, 0.54 eV higher (its largest move is S's 2.09 Å, its shortest new contact is S–S at 2.06 Å and its highest filled level lies about 1.1 eV above the valence band); the same site from a starting structure with an anion in the empty site, 1.28 eV higher (its largest move is S's 2.05 Å, its shortest new contact is O–S at 1.70 Å and its highest filled level lies about 1.2 eV above the valence band); the same site from a starting structure with bonded anions, 1.31 eV higher (its largest move is S's 2.02 Å, its shortest new contact is O–S at 1.70 Å and its highest filled level lies about 1.2 eV above the valence band); the same site from a starting structure with bonded anions, 1.44 eV higher; the same site from a starting structure with bonded anions, 2.88 eV higher; the same site from a starting structure with bonded anions, 2.94 eV higher; the same site from a starting structure with an anion in the empty site, 3.72 eV higher."]}, "run_times": {"this_property": ["The learned potential PET-OMat, relaxations of a supercell with a vacancy (71 atoms, 1 defect position): 94 s on 16 vCPUs (AMD EPYC).", "r²SCAN relaxation in a fixed cell, 13 runs (4 k-points): from 25 s (72 atoms, 7 steps) to 80 s (71 atoms, 15 steps) on 16 vCPUs (AMD EPYC), summing to 12 min.", "r²SCAN single point, 26 runs (71 atoms): from 20 s (4 k-points) to 48 s (4 k-points, spin-polarised) on 16 vCPUs, summing to 14 min.", "r²SCAN single point, 2 runs (24 atoms): 22 s (12 k-points) and 34 s (36 k-points) on 4 vCPUs (AMD EPYC).", "Together these used 7.4 vCPU-hours.", "Its runs, timed or not, include those on the perfect crystal, but not any shared ones behind its element's energy."]}}